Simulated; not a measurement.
{"formula": "NbWMn4", "space_group": "F-43m", "property": "magnetic ground state among collinear orders", "method": {"name": "r²SCAN", "program": "dft", "known_error": "On metals of V to Ni other than oxides and halides in our tests, it told rightly whether a magnet has a net moment or is an antiferromagnet in 82 of 96, made strong magnets' net moments 14% too large on average, and gave moments to 13 of 22 that have no magnetic order. Its competing phases and elements may have used any of our builds. Put on one zero, their energies agreed within 0.13 meV per atom in nine of ten, but about one magnetic run in fifty ended in another state."}, "notes": ["The moments are spins alone, and a site's is that within a sphere whose radius is about 0.4 of its atom's shortest bond.", "The values with spin–orbit coupling rest on a further run, with no atom moved and the spins started along c. All the others leave it out.", "Plain r²SCAN's moments in the antiferromagnetic metals that we tested were about right where the measured ones are large, but 1 to 2 μB too high where those are about 2 μB or less. Plain r²SCAN also gives moments, small or large, to many metals that have no magnetic order."], "caution": "Some of these results are doubtful; see the notes after them.", "structure": {"cell": {"a": 6.963}, "sites": [["Nb", "4a", 0, 0, 0], ["W", "4c", 0.25, 0.25, 0.25], ["Mn", "16e", 0.6249, 0.6249, 0.6249]], "relaxed_in": "r²SCAN", "starting_structure": "a calculated one from the Alexandria database"}, "values": {"magnetic_order": "antiferromagnetic", "kind_of_order_is_decided_in_this_method": true, "net_moment_μB_per_formula_unit": 0.0, "site_moments_μB": {"Mn": [2.89, -2.89]}, "with_spin_orbit": {"sizes_of_spin_moments_μB": {"Mn": 2.88}}, "without_it_on_the_same_k_points": {"sizes_of_spin_moments_μB": {"Mn": 2.89}}, "list_of_orders": [{"order": "the ground state's order (spins opposed in 2/3 of the Mn–Mn pairs at 2.46 Å and 1/3 at 4.26 Å)", "energy_meV_per_magnetic_atom": -114}, {"order": "spins opposed in 2/3 of the Mn–Mn pairs at 2.46 Å and 2/3 at 4.26 Å", "energy_meV_per_magnetic_atom": -112}, {"order": "spins opposed in 1/4 of the Mn–Mn pairs at 2.46 Å and half at 4.26 Å", "energy_meV_per_magnetic_atom": -73}, {"order": "spins opposed in 1/3 of the Mn–Mn pairs at 2.46 Å and 2/3 at 4.26 Å", "energy_meV_per_magnetic_atom": -71}, {"order": "parallel spins on Mn with W opposed (2.2 μB on Mn)", "energy_meV_per_magnetic_atom": 0}]}, "ground_state": {"method": "r²SCAN", "program": "dft", "energy_above_hull_meV_per_atom": 104}, "notes_on_the_results": {"notes": ["By their coarse meshes of k-points, the list's energies can be several meV off.", "Another structure of this formula, one built by analogy with a form of TaWFe₄, in space group P-3m1, lies 46 meV per atom below the crystal.", "Spins are opposed in 2/3 of the Mn–Mn pairs at 2.46 Å.", "This is the lowest state found from 22 collinear starts. The list's distances and energies, per Mn, are from rougher runs with fewer k-points, on one structure close to the final one. With the two compared states relaxed and with the full k-points, this state lies 90 meV per Mn below parallel spins.", "In its magnetic order, a distortion strains the crystal by up to 0.6% and shifts atoms by up to 0.05 Å, which is averaged out in the structure that is given."]}}